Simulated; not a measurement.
{"formula": "MgZnMn4S8", "space_group": "C2/m", "property": "band gap", "method": {"name": "HSE06, without phonons or spin–orbit coupling", "program": "dft", "known_error": "In our tests on 44 magnetic insulators of 3d metals, HSE06 missed the measured gap, mostly an edge of absorption, by 0.7 eV on average, and was usually too wide."}, "notes": ["Whether the gap is direct is judged in the zone of the magnetic cell, which is twice as large as the crystal's primitive cell and folds its bands.", "HSE06 can hold up moments and open a false gap in a compound that is really a metal, as many with one d electron or a mixed valence are.", "The remaining notes are on the crystal's structure and ground state.", "r²SCAN can give a metal moments that are too large, or that the real one lacks, and can choose the wrong order."], "caution": "The crystal's structure or ground state is in some doubt; see the notes after the results.", "values": {"band_gap_eV": 0.36, "gap_type": "indirect", "least_direct_gap_eV": 0.72}, "structure": {"cell": {"a": 12.511, "b": 7.041, "c": 7.297, "beta": 126.1}, "sites": [["Mg", "2a", 0, 0, 0], ["Zn", "2c", 0, 0, 0.5], ["Mn", "2b", 0, 0.5, 0], ["Mn", "2d", 0, 0.5, 0.5], ["Mn", "4e", 0.25, 0.25, 0], ["S", "4i", 0.2476, 0, 0.7771], ["S", "4i", 0.2512, 0, 0.222], ["S", "8j", 0.0151, 0.2498, 0.7639]], "relaxed_in": "r²SCAN", "starting_structure": "a calculated one from the Materials Project"}, "ground_state": {"method": "r²SCAN", "program": "dft", "energy_above_hull_meV_per_atom": 80, "band_gap_eV": 0.0, "magnetic_order": "antiferromagnetic"}, "notes_on_the_results": {"notes": ["The remaining notes are on the crystal's structure and ground state.", "Another structure of this formula, one from the Materials Project in space group I-4m2, lies 38 meV per atom below the crystal.", "In its magnetic order, a distortion shifts atoms by up to 0.09 Å, which is averaged out in the structure that is given.", "The ground state's bands, in r²SCAN, touch or overlap only slightly, and that functional can close a real gap."]}, "run_times": {"this_property": ["HSE06 single point with band energies, 3 runs (28 atoms, 36 k-points, spin-polarised): from 83 s (bands at 7 k-points) to 2.8 min (bands at 5 k-points) on 32 vCPUs (AMD EPYC), summing to 6.5 min.", "PBEsol+U single point, 6 runs (28 atoms, 4 k-points, spin-polarised): 15 to 21 s each on 4 vCPUs (AMD EPYC), summing to 1.9 min.", "PBEsol+U search for the lowest filling of the orbitals (28 atoms, 4 k-points, spin-polarised, light settings): 67 s on 4 vCPUs (AMD EPYC).", "Together these used 3.7 vCPU-hours."]}}